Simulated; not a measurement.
{"formula": "SnO", "space_group": "P4/nmm", "property": "point defect", "of": {"defect": "Sn vacancy"}, "method": {"name": "HSE06 supercell at one k-point, with the atoms relaxed from where r²SCAN+rVV10 left them after a search in PBEsol, and corrected for its size, with r²SCAN+rVV10's changes of energy in a larger supercell of 100 atoms", "program": "VASP 6.6.1, with our DFT code for the band gap and the permittivities, and pydefect 0.10.1 for the correction", "known_error": "This sort of defect wasn't checked systematically, but donors' levels deeper than 0.1 eV were 0.3 eV from measured ones on average, and anion vacancies' 0.5 eV; those tests had no larger supercell, no relaxation in the hybrid and no host whose gap r²SCAN closes."}, "notes": ["At a charge of 0 or above, the vacancy's holes can bond the anions around it in many ways. So further starting structures brought those anions together, or moved one towards the empty site. The most promising new structures, if any, were also relaxed in r²SCAN+rVV10, and count where it finds them clearly lower. A still lower one isn't ruled out.", "The values leave out spin–orbit coupling."], "caution": "Some of these results are doubtful; see the notes after them.", "structure": {"origin_choice": 2, "cell": {"a": 3.794, "c": 4.767}, "sites": [["Sn", "2c", 0.25, 0.25, 0.2403], ["O", "2a", 0.75, 0.25, 0]], "relaxed_in": "r²SCAN+rVV10", "starting_structure": "a measured one from the Crystallography Open Database"}, "values": {"host_band_gap_eV": 0.31}, "ground_state": {"method": "r²SCAN+rVV10", "program": "our DFT code", "energy_above_hull_meV_per_atom": 39, "magnetic_order": "none"}, "notes_on_the_results": {"notes": ["Charges from +2 to −2 were calculated, in a supercell of 48 atoms whose images lie 9.7 Å apart. There, at one mean-value k-point, away from Γ, VASP relaxed 20 defect structures with PBEsol, and then, with r²SCAN+rVV10, the best at each charge that the defect held. A relaxation stops, often at its first step in the second functional, once it is predicted to gain under 4 meV more in the first or 8 meV in the second, and that gain is counted. One that runs out of steps may have up to 50 meV left. The size correction (after Kumagai and Oba) uses a static permittivity of 12 to 22 by axis, from our DFT code's perturbation theory with r²SCAN. That functional gives this crystal next to no gap, so the permittivity is a rough one, from a coarse k-mesh that avoids the points of high symmetry.", "VASP then relaxed the perfect cell and three of the defect's structures in HSE06, on the same lattice but without dispersion forces. The perfect cell's atoms moved by up to 0.01 Å, which gained 0.02 eV, and the defect's structures were given the same moves beforehand. The valence-band top is the perfect cell's highest level, moved by r²SCAN's step from its k-point to the true top. The gap of 0.31 eV is HSE06's by our DFT code on r²SCAN's structure, plus the 0.04 eV by which relaxing widened it at the cell's k-point.", "With r²SCAN+rVV10, VASP also relaxed the states that are stable or nearly so in a larger supercell, of 100 atoms whose images lie 12.3 Å apart, and corrected them likewise. That changed their energies by +0.05 eV at −2. HSE06 wasn't run in that cell, and its energies at those charges are given the same changes.", "As the Fermi level rises through the gap, the defect's charge seems to go from 0 to −1, then −2. (0/−1) isn't settled: at a charge of 0, a further hole may well be held like the one before it, but this method can't show by how much. (−1/−2) isn't settled: at a charge of −1, no state was found that holds its hole, but with a calculated band mass of 2.6 free-electron masses that would be bound too tightly for a hydrogen-like model. It isn't known whether the defect can turn positive.", "Counting from the valence-band top, the study from r²SCAN+rVV10's energies, in HSE06's gap of 0.27 eV on r²SCAN's structure, has (0/−1) not settled; (−1/−2) not settled. Not all of that study's levels are settled.", "At a charge of −2, its 4 nearest O (at first 2.21 Å away) move about 0.2 Å outwards.", "In HSE06 some of the charge is in a band at a charge of −1, so that state is left out.", "The defect's own relaxation in HSE06 gained 0.42 eV at 0 and 0.01 eV at −2.", "These further numbers aren't settled. A state at a charge of −1 isn't counted, since some of the charge is in a band. If it is counted, then by HSE06's own states, at 0, −1 and −2, (0/−1) lies 3.48 eV inside the valence band, and (−1/−2) lies 0.07 eV below the conduction-band bottom. A level so far inside a band says little of the defect, since one of its two states is then far from the lowest at its charge. The energy of so spread a hole depends on the cell. At its one k-point, the perfect crystal's highest filled level lies 0.22 eV below the valence-band top, and the hole gains up to 0.16 eV by exchange with itself.", "With so narrow a gap in r²SCAN the bands are far from parabolic, so the band mass is rough, and so is a shallow level's depth.", "In r²SCAN+rVV10 the crystal's bands meet or nearly do, so its step to the valence-band top is rough.", "The remaining notes are on the crystal's structure and ground state.", "Only estimates put some other structures of this formula higher, so one may still be lower. They rest partly on a stored DFT result in our DFT code's r²SCAN+rVV10, and partly on structures that a learned potential relaxed, and DFT didn't.", "The ground state's bands, in r²SCAN+rVV10, touch or overlap only slightly, and that functional can close a real gap."]}, "run_times": {"this_property": ["Our DFT code, r²SCAN single point, 2 runs (4 atoms): 3 s (150 k-points) and 3 s (588 k-points) on 4 vCPUs (AMD EPYC).", "Our DFT code, r²SCAN single point with band energies, 3 runs (4 atoms): from 3 s (320 k-points, bands at 12 k-points) to 4 s (320 k-points, bands at 175 k-points) on 4 vCPUs (AMD EPYC), summing to 10 s.", "Our DFT code, r²SCAN single point with band energies (4 atoms, 320 k-points, bands at 899 k-points): 4 s on 16 vCPUs (AMD EPYC).", "Our DFT code, HSE06 single point with band energies (4 atoms, 216 k-points, bands at 1 k-point): 10 s on 16 vCPUs (AMD EPYC).", "Our DFT code, r²SCAN DFPT permittivity and Born charges with their ground state (4 atoms, 108 k-points): 29 s on 4 vCPUs (AMD EPYC).", "Our DFT code, r²SCAN DFPT Γ-point phonons with their ground state (4 atoms, 108 k-points): 23 s on 4 vCPUs (AMD EPYC).", "pydefect, finite-size charge corrections, 19 runs: 2 to 3 s each on 4 vCPUs (AMD EPYC), summing to 48 s.", "Its runs, timed or not, include those on the perfect crystal, and the semilocal search for the defect's structures."]}}